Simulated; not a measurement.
{"formula": "ZnRuTaO6", "space_group": "P4_2nm", "property": "Bader charges", "method": {"name": "r²SCAN, with Bader's analysis of the density", "program": "our DFT code", "known_error": "In our tests on over 100 crystals, our DFT code's and VASP's mean charges of an element differed by 0.01 e in the median, and by about 0.3 e at most, in perchlorates, where our DFT code's match a calculation with all the electrons."}, "notes": ["A Bader charge is not an oxidation state: in a salt it's usually smaller, and in an alloy it also counts how the atoms share the space.", "Our own script averages the atoms' charges, and gives any maximum of the density on a bond between two like atoms of a non-metal or metalloid to those atoms.", "The values leave out spin–orbit coupling.", "The remaining notes are on the crystal's structure and ground state.", "The magnetic orders were compared without spin–orbit coupling, which is strong on Ru, and can change which is lowest.", "r²SCAN can choose the wrong magnetic order, or give one to a crystal that really has none."], "caution": "The crystal's structure or ground state is in some doubt; see the notes after the results.", "structure": {"cell": {"a": 4.683, "c": 9.098}, "sites": [["Zn", "2a", 0, 0, 0], ["Ru", "2a", 0, 0, 0.3326], ["Ta", "2a", 0, 0, 0.6694], ["O", "4c", 0.189, 0.189, 0.4976], ["O", "4c", 0.2, 0.2, 0.1774], ["O", "4c", 0.2069, 0.2069, 0.8237]], "relaxed_in": "r²SCAN", "starting_structure": "a calculated one from the Alexandria database"}, "values": {"mean_charges_e": {"Zn": 1.44, "Ru": 2.2, "Ta": 3.03, "O": -1.11}, "mean_basin_volumes_Å3": {"Zn": 8.6, "Ru": 9.7, "Ta": 9.0, "O": 12.1}}, "ground_state": {"method": "r²SCAN", "program": "our DFT code", "energy_above_hull_meV_per_atom": 33, "magnetic_order": "antiferromagnetic"}, "notes_on_the_results": {"notes": ["The remaining notes are on the crystal's structure and ground state.", "Without a U, the gap in r²SCAN of a compound with moments on an open d shell can be several times too narrow."]}, "run_times": {"this_property": ["Our DFT code, r²SCAN single point with Bader charges (36 atoms, 100 k-points, spin-polarised): 61 s on 16 vCPUs (AMD EPYC)."]}}